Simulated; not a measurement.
{"formula": "BaSr2O3", "space_group": "P-3m1", "property": "surface energy and band edges", "of": {"face": "(1 0 -1 2)", "termination": "BaSr2O3, with BaSr2O3 at 2.64 Å beneath it as cut"}, "method": {"name": "r²SCAN on a slab, with HSE06 for the band edges that are marked so", "program": "dft", "known_error": "In our tests on ten faces, ionisation energies were on average 0.4 eV off in HSE06 and 0.8 in r²SCAN, and up to 1.1 and 1.7 too low (MgO), and seven faces' affinities 0.3 and 0.4 eV off on average, and up to 0.9 and 1.2; the surface energy is untested."}, "notes": ["The band edges are the crystal's own, and leave out the face's states in the gap.", "The cut breaks 9.5 Sr–O (2.61 Å) and 4.8 Ba–O (2.72 Å) bonds per nm², for the two new faces together.", "The slab is bare and stoichiometric. A learned potential (PET-OMat) chose its cut and starting positions, from which r²SCAN relaxed it, with its middle held. A reconstruction may have been missed.", "The remaining notes are on the crystal's structure and ground state.", "The gap in r²SCAN is typically 20 to 30% too narrow, by our tests."], "values": {"surface_energy_J_per_m2": 0.52, "ionisation_energy_eV": 3.82, "electron_affinity_eV": 0.64, "ionisation_energy_hse06_eV": 4.43, "electron_affinity_hse06_eV": 0.28, "filled_surface_states_above_valence_top_eV": 0.24, "tensile_surface_stress_averaged_over_directions_N_per_m": 1.6, "outer_atoms_move_out_from_slab_middle_A": {"O": -0.11, "Sr": -0.1, "Ba": 0.13}}, "structure": {"cell": {"a": 3.731, "c": 9.195}, "sites": [["Ba", "1a", 0, 0, 0], ["Sr", "2d", "1/3", "2/3", 0.3404], ["O", "1b", 0, 0, 0.5], ["O", "2d", "1/3", "2/3", 0.8189]], "relaxed_in": "r²SCAN", "starting_structure": "a calculated one from the Open Quantum Materials Database", "slab": {"atoms": 42, "thickness_A": 18.5, "surface_cell": {"a": 3.73, "b": 11.24, "gamma": 90.0}}}, "ground_state": {"method": "r²SCAN", "program": "dft", "energy_above_hull_meV_per_atom": 20, "magnetic_order": "none"}, "run_times": {"this_property": ["The learned potential PET-OMat, first guess at the structure, which DFT may not use (6 atoms): 8 s on 4 vCPUs (Intel Xeon).", "The learned potential PET-OMat, screening and relaxations of candidate slabs, 3 runs (at most 128 atoms): from 42 s (1 face) to 2.9 min (14 faces) on 16 vCPUs, summing to 4.4 min.", "r²SCAN relaxation in a fixed cell (30 atoms, 10 k-points, cell with vacuum, 4 steps): 29 s on 4 vCPUs (AMD EPYC 9R45).", "r²SCAN relaxation in a fixed cell, 7 runs (cell with vacuum): from 17 s (30 atoms, 10 k-points, 6 steps) to 59 s (84 atoms, 6 k-points, 7 steps) on 16 vCPUs (AMD EPYC), summing to 3.9 min.", "r²SCAN single point, 7 runs: from 5 s (6 atoms, 120 k-points) to 1.8 min (30 atoms, 12 k-points, cell with vacuum) on 4 vCPUs, summing to 3.5 min.", "r²SCAN single point, 8 runs (cell with vacuum): from 15 s (30 atoms, 18 k-points) to 48 s (84 atoms, 9 k-points) on 16 vCPUs (AMD EPYC), summing to 3.9 min.", "r²SCAN single point (60 atoms, 9 k-points, cell with vacuum): 3 s on one H100 GPU.", "r²SCAN single point with band energies, 4 runs (cell with vacuum): from 43 s (42 atoms, 18 k-points, bands at 21 k-points) to 95 s (84 atoms, 9 k-points, bands at 17 k-points) on 16 vCPUs (AMD EPYC), summing to 4.7 min.", "r²SCAN single point with band energies, 2 runs (6 atoms, bands at 1 k-point): 6 s (50 k-points) and 6 s (72 k-points) on 4 vCPUs (AMD EPYC).", "HSE06 single point with band energies (6 atoms, 50 k-points, bands at 1 k-point): 6 s on 16 vCPUs (AMD EPYC).", "HSE06 single point, 4 runs (cell with vacuum): from 8.1 min (30 atoms, 8 k-points) to 1.9 h (60 atoms, 4 k-points) on 16 vCPUs (AMD EPYC), summing to 2.8 h.", "Together these used 50 vCPU-hours and 3 s of an H100.", "These runs were for 4 cuts of its faces together."]}}